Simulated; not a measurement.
{"material": "amorphous Si₇₇Y₂₃ oxynitride with 17% N", "nominal_atomic_percent": {"N": 10.79, "O": 52.68, "Si": 28.13, "Y": 8.4}, "how_its_cells_were_made": "The learned potential PET-MAD-S 1.6 cooled 6 melts of about 99 atoms (starting temperature 3900 to 4400 K) at 85 to 96 K/ps, with its pressure corrected to DFT's, to 45% of their starting temperature, and then to 300 K in a few ps. VASP, in r²SCAN+rVV10 without spin, then relaxed each glass's atoms and volume at 0 K. Springs kept the hot anions from pairing. So fast a quench leaves more disorder than a real glass has, and the composition may really crystallise or unmix.", "cell": "Number 4 of 6. One cell's values scatter about the glass's.", "atoms_in_the_cell": {"N": 11, "O": 52, "Si": 29, "Y": 7}, "structure": {"method": "A learned potential's quench, last relaxed in r²SCAN+rVV10 by our DFT code.", "cubic_cell_side_angstrom": 11.07, "positions_angstrom": {"N": [[6.64, 0.34, 7.26], [9.05, 0.3, 7.22], [9.59, 7.85, 4.33], [2.94, 8.66, 7.18], [2.49, 10.81, 9.06], [7.86, 2.64, 6.18], [3.61, 3.27, 10.47], [10.54, 3.43, 6.34], [1.68, 1.89, 7.19], [1.66, 4.52, 6.18], [5.22, 8.82, 5.51]], "O": [[9.78, 8.47, 0.57], [4.85, 0.93, 11.05], [3.3, 6.72, 5.2], [5.04, 2.1, 8.66], [9.32, 3.31, 3.77], [0.7, 1.56, 9.64], [3.6, 4.19, 4.29], [4.13, 8.94, 2.95], [1.13, 2.49, 4.36], [5.06, 4.05, 2.07], [9.81, 4.09, 10.6], [8.96, 9.99, 2.91], [10.45, 6.3, 6.57], [0.16, 2.34, 1.17], [7.82, 7.28, 5.86], [9.66, 8.72, 7.01], [3.75, 5.82, 0.18], [10.78, 6.6, 10.15], [2.58, 3.97, 1.9], [6.34, 3.09, 10.97], [8.51, 4.94, 5.19], [4.94, 9.7, 8.87], [7.73, 0.84, 1.81], [0.59, 9.23, 3.14], [1.02, 7.1, 1.28], [5.13, 7.01, 7.26], [6.76, 8.09, 3.46], [6.36, 5.69, 0.61], [3.92, 1.81, 2.88], [0.35, 4.74, 8.49], [1.04, 8.89, 10.43], [1.65, 0.11, 0.55], [6.12, 9.77, 0.45], [1.41, 4.61, 10.71], [4.0, 0.18, 6.99], [6.53, 3.78, 4.19], [7.89, 1.06, 9.78], [10.02, 0.41, 0.11], [0.39, 10.56, 7.67], [3.56, 9.49, 0.1], [6.14, 4.69, 6.72], [7.96, 0.52, 4.66], [6.15, 10.48, 3.31], [5.72, 5.39, 9.25], [1.47, 5.67, 3.76], [7.73, 3.82, 1.93], [3.68, 4.91, 7.73], [7.95, 5.96, 3.12], [5.23, 2.3, 6.05], [7.82, 9.64, 9.03], [5.32, 7.67, 10.25], [10.44, 10.32, 5.14]], "Si": [[7.97, 7.25, 4.1], [5.14, 5.44, 7.74], [3.84, 3.38, 2.89], [2.54, 5.27, 4.93], [10.99, 5.02, 10.08], [10.23, 9.37, 3.8], [7.87, 0.96, 6.2], [5.16, 1.23, 7.28], [5.47, 9.02, 3.88], [4.01, 7.85, 6.24], [5.05, 9.24, 10.46], [3.5, 10.0, 7.93], [6.35, 4.17, 1.14], [1.08, 2.81, 5.93], [7.72, 11.06, 3.16], [5.23, 6.13, 10.61], [10.21, 10.25, 6.73], [6.38, 3.42, 5.78], [9.5, 7.47, 6.0], [0.09, 7.79, 0.15], [7.95, 4.39, 3.57], [2.13, 10.05, 10.53], [1.27, 0.7, 8.3], [2.89, 4.42, 0.32], [9.15, 3.5, 5.48], [0.14, 4.91, 6.88], [7.88, 0.12, 8.51], [4.96, 2.31, 10.3], [0.4, 1.11, 0.15]], "Y": [[2.39, 3.55, 8.6], [2.07, 7.74, 2.96], [0.44, 3.71, 2.8], [4.48, 0.01, 1.8], [8.71, 2.33, 0.29], [8.38, 10.0, 0.25], [6.6, 8.73, 7.32]]}}, "density": {"method": "The volume that VASP's r²SCAN+rVV10 gave after the learned potential's quench.", "known_error": "It was 4% from the measured density (root mean square) in 45 oxide glasses and dense films.", "g_per_cm3": 2.97}, "thermal_conductivity": {"method": "Calculated by the harmonic theory of Allen and Feldman, in r²SCAN+rVV10 without spin, by our plane-wave PAW DFT code. That relaxed the cell's atoms again at its volume, to 0.003 eV/Å, and found its force constants by perturbation theory, at 500 eV and Γ. They were interpolated to 4×4×4 wavevectors, with the long-ranged forces of the Born charges. A mode's diffusivity sums its couplings to the others by the heat flux, and we gave that sum's delta function a Gaussian's standard deviation of 1.5 meV, which is four spacings of the lower half of the modes. The modes have Bose–Einstein statistics, and the structure is frozen at every temperature. Anharmonicity, the long free paths of sound waves, any electrons' heat and a film's interfaces are left out.", "known_error": "It usually reads low, and it failed its check on films. For about 55 bulk oxide glasses at room temperature, it gave a median 0.8 of the measured value, and 0.65 to 1.1 for eight in ten. About a quarter of those were measured as diffusivities, which we multiplied by our own heat capacities. For 19 oxide and nitride films the median was 0.8 too, but that range was 0.5 to 1.6, and it predicted the changes between one laboratory's films no better than assuming none. In–Zn and In–Ga–Zn oxides read 0.45 to 0.75, and no oxide of Hf or Zr could be checked. Other temperatures are nearly unchecked, and the cold values can be much lower still, as Si₃N₄'s was at 100 K.", "at_300_k_w_per_m_k": 0.775, "along_x_y_and_z_at_300_k_w_per_m_k": [0.689, 0.886, 0.75], "by_temperature_w_per_m_k": {"100 K": 0.379, "150 K": 0.529, "200 K": 0.636, "250 K": 0.715, "300 K": 0.775, "400 K": 0.859, "500 K": 0.912, "600 K": 0.947}}, "dielectric_response": {"method": "Perturbation theory in r²SCAN+rVV10 by our DFT code, on a shifted 2×2×2 mesh, with the ions' part from the harmonic modes at Γ. One soft mode can dominate that part in a cell.", "known_error": "These weren't themselves checked against measurements. In 356 oxide cells both constants were a median 2% above those of a method in VASP, whose static constant erred by about 25% against measured oxides. That one was 1.6 to 1.8 times too high for five of nine films with much La or Zr, and only 0.4 to 0.6 of the four highest measured constants, those of Nb₂O₅, SrTa₂O₆, LaLuO₃ and a bismuth borate.", "electronic_dielectric_constant": 2.76, "static_dielectric_constant": 6.85, "mean_born_charges_e": {"N": -2.09, "O": -1.84, "Si": 3.22, "Y": 3.62}}, "run_times": ["r²SCAN+rVV10 relaxation, perturbation theory with a field and Allen–Feldman sums in our DFT code (99 atoms): 429 s on 16 vCPUs (AMD EPYC)."]}